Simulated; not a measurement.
{"material": "amorphous SiO₂/largely crystalline HfO₂ with an oxide layer of 50% Ba and 50% In", "family": "dipole layers between amorphous silica and largely crystalline hafnia", "design": {"dopant": "In", "codopant": "Ba", "share": 50}, "added_cations_1e14_per_cm2": {"Ba": 3.63, "In": 3.63}, "method": "Learned potentials made this structure. NEP89 quenched the two films, and PET-MAD relaxed them, and then, with every mass set to 25 u, melted the middle of the stack at 5000 K, held it at 3200 K for 4.5 ps, cooled it to 1400 K in 9 ps and then to 100 K, and relaxed it. r²SCAN at 500 eV (PAW, Γ point, dipole correction) then relaxed it for up to 12 steps, towards 0.12 eV/Å. Atoms tagged 0 stayed where the potentials put them, and those tagged 2 moved as one body. The undoped stacks' and crystalline oxides' values were calculated beforehand in the DFT code, with the same PAW files. A threshold shift is the vacuum step of a blank, which is the same stack with a layer of HfO₂, less this stack's.", "check_against_measurements": "This method missed its check: for six elements, differences between mean shifts were 0.32 V off, where 0.25 was allowed and predicting no change gives 0.44. That supports a large change's direction, and not its size. The other quantities are unchecked. No measured shift was compared for Ba. No measured shift was compared for In.", "limits": "There is no silicon channel, gate metal or fixed charge, and the layer was put at the interface by hand. The potentials have no explicit long-range electrostatics. PET-MAD's energies favour large dipoles more than r²SCAN's do, so it probably exaggerates differences between layers. The slab's free faces can set its gap. The melt's height is fixed by an assumed volume for each oxide, which the added thickness mostly repeats.", "note": "This is one small glass. Its step scatters from glass to glass by 0.6 to 1.2 V, depending on the layer, so only the mean of many is a prediction. A state's shares are as the DFT code divides it among the atoms, and another division would give other shares.", "zero_of_the_shifts": "The blank only adds HfO₂ to HfO₂, which should shift nothing, yet its vacuum step lies 0.26 ± 0.05 V from that of the stack with no layer, for an unknown cause. So the zero of these shifts is unsure by about that much, and those from the blank were mostly more negative than the measured ones.", "threshold_shift_of_all_cells_V": {"mean": -0.942, "standard_error": 0.076, "cells": 127, "mean_from_the_stack_with_no_layer": -0.672}, "r2SCAN": {"vacuum_step_hafnia_less_silica_eV": -0.207, "slab_gap_eV": 3.354, "highest_filled_state_shares": {"O": 0.95, "Si": 0.0, "Hf": 0.03, "In": 0.01, "Ba": 0.01}, "lowest_empty_state_shares": {"O": 0.58, "Si": 0.03, "Hf": 0.04, "In": 0.29, "Ba": 0.06}, "threshold_shift_V": -1.416, "largest_force_left_eV_per_angstrom": 0.032, "dopants": {"Ba": {"effective_coordination_number": 4.92, "oxygen_bond_angstrom": 2.634, "share_of_its_oxygens_on_Si": 0.65, "share_of_its_oxygens_on_Hf": 0.41}, "In": {"effective_coordination_number": 4.51, "oxygen_bond_angstrom": 2.092, "share_of_its_oxygens_on_Si": 0.28, "share_of_its_oxygens_on_Hf": 0.72}}, "Si_O_Si_bridges": 43, "oxygens_on_one_Si": 10, "O_O_bonds": 0}, "structure_from_the_learned_potentials": {"cell_angstrom": [10.5, 10.5, 29.0], "elements": "O Si O Si O O O Si Si Si Si O O O O O O O Si O O O O O O O O Si Si O O O Si Si Si Si O O O O O Si O Si Si O O Si O O O Si Si Si O O Si O O O O O O O O O O Si Si O O Si O O O O Hf O Hf O Hf O O O O O O O Hf O O O O Hf O Hf Hf Hf Hf Hf O O O O O O O O Hf Hf O O O O O O O O Hf Hf O O Hf O Hf O O Hf O Hf O Hf O O Hf O Hf O Hf Hf O Hf O O O In O Ba O In O O Ba O O O O Ba O Ba In In", "tags": "111000110111011110001100110111010010110011110001111000000001000001000001122112111111121221121221221122221211112111222112122222222112112122121122111111111111111111", "positions_angstrom": [[2.425, 0.408, 13.177], [1.618, 1.14, 11.934], [6.752, 2.363, 9.87], [8.991, 2.382, 6.192], [5.299, 9.043, 7.091], [9.316, 6.219, 5.106], [2.702, 7.868, 11.306], [0.852, 5.639, 9.834], [4.609, 7.704, 7.674], [2.168, 6.573, 12.22], [6.249, 2.615, 11.403], [0.271, 0.374, 11.447], [9.418, 9.768, 7.453], [8.38, 10.105, 19.195], [7.228, 5.405, 9.738], [1.76, 4.332, 9.459], [4.169, 5.211, 9.535], [3.86, 3.095, 7.979], [1.38, 1.75, 6.551], [6.755, 5.609, 5.098], [0.823, 5.967, 11.461], [4.2, 7.909, 9.24], [10.026, 8.776, 5.105], [5.055, 3.831, 5.84], [4.804, 3.392, 11.3], [8.864, 0.832, 9.681], [8.08, 2.36, 7.546], [4.416, 4.933, 11.12], [7.121, 5.435, 11.36], [4.864, 7.71, 15.385], [10.437, 7.407, 7.304], [1.329, 2.596, 12.6], [5.292, 5.45, 5.772], [2.692, 6.386, 6.123], [2.473, 0.537, 9.134], [8.342, 5.941, 8.732], [5.6, 5.926, 11.657], [9.806, 5.535, 9.404], [0.071, 2.704, 6.464], [8.96, 0.892, 5.488], [2.223, 7.058, 13.695], [2.624, 8.088, 9.683], [3.169, 5.289, 12.051], [9.5, 10.206, 10.68], [9.948, 10.167, 5.955], [8.339, 5.241, 7.291], [8.464, 3.611, 5.273], [7.617, 1.464, 8.849], [8.23, 6.302, 12.09], [8.444, 9.708, 11.767], [6.158, 1.423, 12.408], [4.161, 2.634, 6.457], [5.199, 0.071, 7.606], [8.218, 5.172, 5.672], [0.951, 0.298, 5.953], [2.693, 2.35, 5.786], [10.4, 7.28, 5.673], [2.547, 5.174, 7.216], [3.906, 0.121, 8.584], [9.994, 8.901, 9.793], [8.208, 7.57, 8.573], [5.4, 6.366, 7.139], [3.919, 6.022, 5.089], [6.625, 0.3, 8.314], [1.715, 1.569, 8.114], [2.552, 1.217, 10.593], [4.995, 1.237, 6.48], [9.597, 8.398, 8.303], [3.162, 4.442, 8.544], [3.12, 7.67, 7.017], [1.366, 6.71, 5.271], [6.375, 8.163, 15.657], [7.276, 3.88, 11.887], [1.857, 9.745, 23.907], [1.858, 6.247, 23.911], [0.953, 6.209, 16.383], [3.94, 4.522, 19.732], [1.856, 2.744, 23.907], [9.417, 3.217, 16.21], [10.371, 6.236, 20.046], [4.119, 1.055, 19.702], [5.415, 6.182, 20.209], [3.045, 0.928, 17.868], [9.999, 7.911, 17.863], [7.873, 4.892, 18.727], [4.262, 4.497, 21.898], [5.181, 7.973, 18.254], [9.512, 4.503, 21.896], [3.008, 7.996, 23.483], [5.457, 9.705, 20.261], [7.678, 2.513, 16.905], [9.516, 7.995, 21.898], [5.346, 4.533, 18.126], [3.004, 0.995, 23.48], [6.783, 0.998, 22.094], [9.619, 6.823, 16.105], [0.422, 9.745, 22.378], [5.673, 6.247, 22.382], [3.862, 8.027, 19.805], [6.548, 9.608, 18.557], [9.509, 1.002, 21.895], [1.537, 4.497, 22.093], [9.548, 9.749, 23.846], [9.546, 2.75, 23.847], [7.527, 7.75, 19.309], [9.55, 6.247, 23.853], [0.005, 3.931, 18.017], [0.79, 2.461, 15.941], [9.396, 8.183, 19.7], [9.539, 4.286, 19.728], [6.787, 4.498, 22.092], [3.305, 2.967, 15.895], [2.99, 9.875, 20.04], [0.191, 9.716, 20.235], [4.258, 0.996, 21.897], [7.109, 6.246, 23.91], [4.299, 9.748, 23.855], [9.146, 4.992, 15.426], [6.676, 2.957, 18.56], [8.254, 0.997, 23.479], [2.94, 2.723, 19.654], [4.299, 6.244, 23.851], [8.258, 7.996, 23.482], [1.542, 7.996, 22.092], [3.005, 4.494, 23.481], [7.106, 2.749, 23.909], [6.789, 7.995, 22.093], [5.669, 2.748, 22.381], [7.108, 9.746, 23.908], [9.684, 1.062, 19.779], [2.845, 6.238, 20.038], [5.67, 9.746, 22.382], [0.236, 2.756, 20.354], [8.277, 2.552, 19.704], [0.419, 2.747, 22.378], [0.397, 1.092, 18.198], [8.256, 4.497, 23.481], [1.533, 0.996, 22.091], [1.998, 2.702, 17.63], [0.421, 6.248, 22.382], [5.42, 2.853, 20.254], [6.44, 6.31, 18.416], [4.264, 8.002, 21.9], [4.296, 2.746, 23.85], [5.799, 1.057, 18.429], [1.36, 6.26, 18.415], [1.64, 6.905, 9.199], [9.754, 4.15, 12.944], [6.599, 9.538, 16.529], [1.621, 9.933, 18.407], [2.397, 8.074, 18.261], [2.675, 4.615, 18.023], [7.033, 1.029, 14.731], [1.928, 9.499, 9.308], [6.849, 8.655, 14.143], [9.043, 2.369, 14.496], [7.267, 7.0, 16.467], [3.345, 5.677, 15.637], [9.73, 7.863, 14.515], [4.224, 8.963, 13.229], [2.202, 2.071, 14.48], [8.472, 8.133, 12.996]]}, "structure_after_r2SCAN": {"cell_angstrom": [10.5, 10.5, 29.0], "elements": "O Si O Si O O O Si Si Si Si O O O O O O O Si O O O O O O O O Si Si O O O Si Si Si Si O O O O O Si O Si Si O O Si O O O Si Si Si O O Si O O O O O O O O O O Si Si O O Si O O O O Hf O Hf O Hf O O O O O O O Hf O O O O Hf O Hf Hf Hf Hf Hf O O O O O O O O Hf Hf O O O O O O O O Hf Hf O O Hf O Hf O O Hf O Hf O Hf O O Hf O Hf O Hf Hf O Hf O O O In O Ba O In O O Ba O O O O Ba O Ba In In", "tags": "111000110111011110001100110111010010110011110001111000000001000001000001122112111111121221121221221122221211112111222112122222222112112122121122111111111111111111", "positions_angstrom": [[2.375, 0.367, 13.184], [1.604, 1.13, 11.942], [6.773, 2.375, 9.863], [8.991, 2.382, 6.192], [5.299, 9.043, 7.091], [9.316, 6.219, 5.106], [2.715, 7.831, 11.334], [0.853, 5.636, 9.836], [4.609, 7.704, 7.674], [2.166, 6.524, 12.227], [6.274, 2.622, 11.4], [0.268, 0.363, 11.428], [9.418, 9.768, 7.453], [8.348, 9.998, 19.203], [7.222, 5.408, 9.728], [1.757, 4.327, 9.444], [4.177, 5.21, 9.519], [3.86, 3.095, 7.979], [1.38, 1.75, 6.551], [6.755, 5.609, 5.098], [0.813, 5.954, 11.46], [4.197, 7.902, 9.237], [10.026, 8.776, 5.105], [5.055, 3.831, 5.84], [4.822, 3.382, 11.279], [8.861, 0.816, 9.678], [8.08, 2.36, 7.546], [4.422, 4.918, 11.106], [7.119, 5.448, 11.354], [4.872, 7.568, 15.431], [10.437, 7.407, 7.304], [1.299, 2.572, 12.627], [5.292, 5.45, 5.772], [2.692, 6.386, 6.123], [2.475, 0.538, 9.148], [8.342, 5.941, 8.732], [5.591, 5.921, 11.644], [9.812, 5.538, 9.385], [0.071, 2.704, 6.464], [8.96, 0.892, 5.488], [2.221, 6.97, 13.717], [2.63, 8.08, 9.717], [3.153, 5.242, 12.012], [9.494, 10.19, 10.682], [9.948, 10.167, 5.955], [8.339, 5.241, 7.291], [8.464, 3.611, 5.273], [7.62, 1.459, 8.851], [8.227, 6.319, 12.072], [8.45, 9.676, 11.769], [6.21, 1.432, 12.406], [4.161, 2.634, 6.457], [5.199, 0.071, 7.606], [8.218, 5.172, 5.672], [0.951, 0.298, 5.953], [2.693, 2.35, 5.786], [10.4, 7.28, 5.673], [2.547, 5.174, 7.216], [3.906, 0.121, 8.584], [10.006, 8.897, 9.784], [8.208, 7.57, 8.573], [5.4, 6.366, 7.139], [3.919, 6.022, 5.089], [6.625, 0.3, 8.314], [1.715, 1.569, 8.114], [2.542, 1.23, 10.6], [4.995, 1.237, 6.48], [9.597, 8.398, 8.303], [3.162, 4.442, 8.544], [3.12, 7.67, 7.017], [1.366, 6.71, 5.271], [6.373, 8.058, 15.7], [7.281, 3.896, 11.874], [1.796, 9.647, 23.947], [1.797, 6.149, 23.951], [0.933, 6.126, 16.4], [3.886, 4.426, 19.778], [1.795, 2.647, 23.948], [9.341, 3.151, 16.234], [10.316, 6.136, 20.091], [4.082, 0.949, 19.741], [5.369, 6.088, 20.243], [2.995, 0.823, 17.912], [9.955, 7.782, 17.918], [7.807, 4.792, 18.777], [4.202, 4.4, 21.938], [5.136, 7.877, 18.285], [9.451, 4.405, 21.937], [2.947, 7.898, 23.523], [5.414, 9.608, 20.294], [7.592, 2.452, 16.895], [9.455, 7.897, 21.938], [5.278, 4.453, 18.151], [2.944, 0.898, 23.52], [6.722, 0.9, 22.134], [9.611, 6.759, 16.125], [0.361, 9.647, 22.418], [5.612, 6.149, 22.422], [3.822, 7.926, 19.848], [6.507, 9.512, 18.596], [9.448, 0.904, 21.935], [1.476, 4.4, 22.133], [9.488, 9.651, 23.886], [9.486, 2.652, 23.888], [7.473, 7.656, 19.36], [9.489, 6.149, 23.893], [-0.079, 3.839, 18.039], [0.688, 2.312, 16.005], [9.336, 8.09, 19.75], [9.476, 4.187, 19.768], [6.726, 4.401, 22.132], [3.192, 2.871, 15.952], [2.945, 9.774, 20.084], [0.144, 9.618, 20.271], [4.198, 0.899, 21.938], [7.048, 6.149, 23.951], [4.238, 9.65, 23.895], [9.123, 4.937, 15.438], [6.617, 2.87, 18.584], [8.193, 0.9, 23.519], [2.901, 2.617, 19.695], [4.238, 6.147, 23.891], [8.198, 7.898, 23.522], [1.481, 7.899, 22.132], [2.944, 4.397, 23.522], [7.045, 2.651, 23.949], [6.728, 7.898, 22.134], [5.608, 2.65, 22.421], [7.047, 9.648, 23.948], [9.625, 0.967, 19.828], [2.798, 6.146, 20.081], [5.609, 9.648, 22.422], [0.176, 2.664, 20.384], [8.221, 2.445, 19.712], [0.359, 2.65, 22.418], [0.356, 1.004, 18.261], [8.196, 4.4, 23.521], [1.473, 0.898, 22.131], [1.925, 2.59, 17.701], [0.361, 6.15, 22.422], [5.375, 2.765, 20.28], [6.39, 6.216, 18.464], [4.203, 7.905, 21.94], [4.235, 2.649, 23.89], [5.764, 0.956, 18.467], [1.298, 6.174, 18.455], [1.643, 6.907, 9.212], [9.719, 4.145, 12.982], [6.565, 9.446, 16.559], [1.571, 9.827, 18.464], [2.36, 7.973, 18.296], [2.589, 4.51, 18.09], [7.04, 0.921, 14.734], [1.944, 9.497, 9.34], [6.835, 8.562, 14.182], [8.999, 2.336, 14.492], [7.28, 6.918, 16.507], [3.333, 5.549, 15.725], [9.746, 7.829, 14.546], [4.121, 8.888, 13.412], [2.075, 1.99, 14.535], [8.48, 8.123, 13.038]]}, "run_times": ["melt and quench of 2 cells with the learned potential PET-MAD, 64 runs (162 atoms): 2,210 to 11,181 s each on 4 vCPUs (AMD EPYC, Intel Xeon).", "r²SCAN relaxation, 127 runs (162 atoms): 112 to 1,257 s each on 16 vCPUs (AMD EPYC, Intel Xeon).", "HSE06 single point, 4 runs (162 atoms): 539 to 985 s each on 16 vCPUs (AMD EPYC, Intel Xeon)."]}